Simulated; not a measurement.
{"formula": "V6O11F", "space_group": "P1", "property": "electric field gradients and quadrupole couplings", "method": {"name": "r²SCAN+U (U = 1 eV on V)", "program": "dft", "known_error": "In our tests on 74 crystals, none a known magnet or with a U, 83 quadrupole couplings lay typically 10% from the measured ones, but small ones can be far off, and in four salts with nearly degenerate d orbitals Fe's Mössbauer splittings were mostly 1.6 to 3 times too large."}, "notes": ["The gradients are for atoms at rest. Vzz is the tensor's principal value of largest size. A coupling is the size of eQVzz/h, for the isotope's tabulated quadrupole moment Q (Stone, IAEA, INDC(NDS)-0833, 2021). A site's number counts its element's sites in the structure's order.", "The gradients are those of the magnetic state, whose order, uneven filling of the orbitals or slight distortion can give a site a gradient or an asymmetry that the structure's symmetry forbids. Where it makes a site's atoms differ, the largest is given. An NQR line leaves out the hyperfine field of that order, which would split it.", "The remaining notes are on the crystal's structure and ground state.", "In our tests on oxides, the gap in r²SCAN with a U missed measured ones by 0.5 eV on average, and was about as often too wide as too narrow.", "r²SCAN+U can choose the wrong magnetic order, or give one to a crystal that really has none."], "caution": "The crystal's structure or ground state is in some doubt; see the notes after the results.", "values": {"sites": {"V1": {"Vzz_1e21_V_per_m2": 5.52, "asymmetry": 0.07, "Vzz_axis": "towards a neighbouring O", "isotope": "51V", "quadrupole_coupling_size_MHz": 6.94, "highest_NQR_line_MHz": 1.49}, "V2": {"Vzz_1e21_V_per_m2": 5.49, "asymmetry": 0.28, "Vzz_axis": "towards a neighbouring O", "isotope": "51V", "quadrupole_coupling_size_MHz": 6.9, "highest_NQR_line_MHz": 1.47}, "V3": {"Vzz_1e21_V_per_m2": 11.1, "asymmetry": 0.23, "Vzz_axis": "towards a neighbouring O", "isotope": "51V", "quadrupole_coupling_size_MHz": 14.0, "highest_NQR_line_MHz": 2.99}, "V4": {"Vzz_1e21_V_per_m2": -1.87, "asymmetry": 0.63, "Vzz_axis": "towards a neighbouring O", "isotope": "51V", "quadrupole_coupling_size_MHz": 2.36, "highest_NQR_line_MHz": 0.483}, "V5": {"Vzz_1e21_V_per_m2": 6.91, "asymmetry": 0.8, "Vzz_axis": "at 90° to its shortest bond (to O)", "isotope": "51V", "quadrupole_coupling_size_MHz": 8.68, "highest_NQR_line_MHz": 1.73}, "V6": {"Vzz_1e21_V_per_m2": 2.98, "asymmetry": 0.32, "Vzz_axis": "towards a neighbouring O", "isotope": "51V", "quadrupole_coupling_size_MHz": 3.74, "highest_NQR_line_MHz": 0.794}, "O1": {"Vzz_1e21_V_per_m2": -3.0, "asymmetry": 0.35, "isotope": "17O", "quadrupole_coupling_size_MHz": 1.86, "highest_NQR_line_MHz": 0.544}, "O2": {"Vzz_1e21_V_per_m2": -2.85, "asymmetry": 0.54, "isotope": "17O", "quadrupole_coupling_size_MHz": 1.77, "highest_NQR_line_MHz": 0.504}, "O3": {"Vzz_1e21_V_per_m2": -1.88, "asymmetry": 0.26, "isotope": "17O", "quadrupole_coupling_size_MHz": 1.17, "highest_NQR_line_MHz": 0.345}, "O4": {"Vzz_1e21_V_per_m2": -2.1, "asymmetry": 0.69, "isotope": "17O", "quadrupole_coupling_size_MHz": 1.3, "highest_NQR_line_MHz": 0.362}, "O5": {"Vzz_1e21_V_per_m2": -2.21, "asymmetry": 0.41, "isotope": "17O", "quadrupole_coupling_size_MHz": 1.37, "highest_NQR_line_MHz": 0.398}, "O6": {"Vzz_1e21_V_per_m2": -2.38, "asymmetry": 0.52, "isotope": "17O", "quadrupole_coupling_size_MHz": 1.47, "highest_NQR_line_MHz": 0.422}, "O7": {"Vzz_1e21_V_per_m2": -2.05, "asymmetry": 0.38, "isotope": "17O", "quadrupole_coupling_size_MHz": 1.27, "highest_NQR_line_MHz": 0.371}, "O8": {"Vzz_1e21_V_per_m2": -2.09, "asymmetry": 0.79, "isotope": "17O", "quadrupole_coupling_size_MHz": 1.29, "highest_NQR_line_MHz": 0.355}, "O9": {"Vzz_1e21_V_per_m2": -3.09, "asymmetry": 0.36, "isotope": "17O", "quadrupole_coupling_size_MHz": 1.91, "highest_NQR_line_MHz": 0.56}, "O10": {"Vzz_1e21_V_per_m2": -1.89, "asymmetry": 0.27, "isotope": "17O", "quadrupole_coupling_size_MHz": 1.17, "highest_NQR_line_MHz": 0.345}, "O11": {"Vzz_1e21_V_per_m2": -2.82, "asymmetry": 0.5, "isotope": "17O", "quadrupole_coupling_size_MHz": 1.75, "highest_NQR_line_MHz": 0.502}, "F": {"Vzz_1e21_V_per_m2": -7.79, "asymmetry": 0.4}}}, "structure": {"cell": {"a": 4.498, "b": 5.392, "c": 7.488, "alpha": 86.65, "beta": 88.87, "gamma": 88.62}, "sites": [["V", "1a", 0, 0, 0], ["V", "1a", 0.0399, 0.6942, 0.3515], ["V", "1a", 0.0587, 0.3705, 0.6888], ["V", "1a", 0.5145, 0.191, 0.3235], ["V", "1a", 0.5199, 0.8444, 0.6759], ["V", "1a", 0.5252, 0.5064, 0.025], ["O", "1a", 0.2267, 0.7171, 0.1027], ["O", "1a", 0.2293, 0.3707, 0.448], ["O", "1a", 0.2124, 0.0518, 0.7769], ["O", "1a", 0.317, 0.2164, 0.1085], ["O", "1a", 0.3196, 0.8753, 0.4381], ["O", "1a", 0.3254, 0.5494, 0.7788], ["O", "1a", 0.7247, 0.8179, 0.9143], ["O", "1a", 0.7273, 0.4779, 0.2417], ["O", "1a", 0.8167, 0.9783, 0.2506], ["O", "1a", 0.8283, 0.6403, 0.5734], ["O", "1a", 0.8161, 0.3203, 0.9043], ["F", "1a", 0.7237, 0.1499, 0.5741]], "relaxed_in": "r²SCAN+U (U = 1 eV on V)", "starting_structure": "a calculated one from the Alexandria database"}, "ground_state": {"method": "r²SCAN+U", "program": "dft", "energy_above_hull_meV_per_atom": 7, "magnetic_order": "antiferromagnetic", "kind_of_order_is_decided_in_this_method": false}, "notes_on_the_results": {"notes": ["By Löwdin's projections, V1's d orbitals hold 3.13 electrons, and dxy + dx²−y² − (dxz + dyz)/2 − dz² is +0.51, with z along the axis of Vzz; V3's d orbitals hold 3.15 electrons, and dxy + dx²−y² − (dxz + dyz)/2 − dz² is +0.55, with z along the axis of Vzz; V5's d orbitals hold 3.20 electrons, and dxy + dx²−y² − (dxz + dyz)/2 − dz² is +0.22, with z along the axis of Vzz. These counts move charge from anions to cations, so they compare only between sites with like neighbours, and to about 0.03 electron. A positive imbalance makes Vzz more positive, but uneven p orbitals, which aren't counted, often outweigh it.", "The remaining notes are on the crystal's structure and ground state.", "The electrons with a U may settle in several states, and this is the lowest that a search found in this cell."]}, "run_times": {"this_property": ["r²SCAN+U single point with electric field gradients (36 atoms, 112 k-points, spin-polarised): 97 s on 16 vCPUs (AMD EPYC).", "r²SCAN+U single point (36 atoms, 112 k-points, spin-polarised): 1.9 min on 16 vCPUs (AMD EPYC).", "Together these used 56 vCPU-minutes."]}}